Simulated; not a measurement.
{"formula": "Ca2NiWO6", "space_group": "P2_1/c", "property": "Bader charges", "method": {"name": "r²SCAN+U (U = 2.4 eV on Ni and 3 eV on W), with Bader's analysis of the density", "program": "our DFT code", "known_error": "In our tests on over 100 crystals, our DFT code's and VASP's mean charges of an element differed by 0.01 e in the median, and by about 0.3 e at most, in perchlorates, where our DFT code's match a calculation with all the electrons."}, "notes": ["A Bader charge is not an oxidation state: in a salt it's usually smaller, and in an alloy it also counts how the atoms share the space.", "Our own script averages the atoms' charges, and gives any maximum of the density on a bond between two like atoms of a non-metal or metalloid to those atoms.", "The values leave out spin–orbit coupling.", "The remaining notes are on the crystal's structure and ground state.", "In our tests on oxides of divalent Mn or Ni, the gap in r²SCAN with a U was mostly too narrow, by up to 1.8 eV.", "r²SCAN+U can choose the wrong magnetic order, or give one to a crystal that really has none."], "structure": {"cell": {"a": 5.388, "b": 5.553, "c": 9.351, "beta": 124.8}, "sites": [["Ca", "4e", 0.2348, 0.0535, 0.7476], ["Ni", "2a", 0, 0, 0], ["W", "2d", 0.5, 0, 0.5], ["O", "4e", 0.1682, 0.1942, 0.4559], ["O", "4e", 0.2598, 0.7156, 0.4504], ["O", "4e", 0.3498, 0.0279, 0.2591]], "relaxed_in": "r²SCAN+U (U = 2.4 eV on Ni and 3 eV on W)", "starting_structure": "a measured one from the Crystallography Open Database"}, "values": {"mean_charges_e": {"Ca": 1.61, "Ni": 1.37, "W": 3.17, "O": -1.29}, "mean_basin_volumes_Å3": {"Ca": 11.3, "Ni": 8.7, "W": 8.4, "O": 12.5}}, "ground_state": {"method": "r²SCAN+U", "program": "our DFT code", "energy_above_hull_meV_per_atom": 0, "magnetic_order": "antiferromagnetic"}, "run_times": {"this_property": ["Our DFT code, r²SCAN+U single point with Bader charges (40 atoms, 96 k-points, spin-polarised): 1.9 min on 16 vCPUs (Intel Xeon)."]}}